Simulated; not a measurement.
{"formula": "Ba3NbP3O", "space_group": "Pnma", "property": "relaxed structure and formation energy", "method": {"name": "r²SCAN+rVV10", "program": "dft", "known_error": "On compounds with a large volume per atom in our tests, it missed measured formation enthalpies by 0.06 eV per atom and volumes by 1.7% on average. Its competing phases and elements may have used any of our builds. Put on one zero, their energies agreed within 0.13 meV per atom in nine of ten, but about one magnetic run in fifty ended in another state."}, "notes": ["A learned potential took the relaxation's first steps, and DFT finished it. No distortion of lower symmetry was looked for, except any that an order of spins or orbitals brings, so the crystal may be unstable against one.", "The hull is built from a list of measured and predicted phases of these elements, in the same method. Most of those were relaxed by a learned potential and then loosely by DFT, which in a few left the potential's cell as it was.", "In our tests the cohesive energies of 22 transition metals missed by 0.4 eV per atom on average, and a compound carries its elements' errors in proportion.", "A label such as Ba1 counts that element's sites, in the structure's order.", "The formation energy is relative to bcc Ba, bcc Nb, black P (measured enthalpies usually start from red P or else from white P, which lies higher) and O₂ molecules.", "Our list of phases has no other structure of this formula, so none was compared.", "The gap in r²SCAN+rVV10 is typically 20 to 30% too narrow, by our tests."], "values": {"formation_energy_eV_per_atom": -1.685, "energy_above_hull_meV_per_atom": 0, "cohesive_energy_eV_per_atom": 5.05, "band_gap_eV": 1.35, "gap_is_direct": false, "least_direct_gap_eV": 1.38, "density_g_per_cm3": 4.24, "volume_Å3_per_atom": 30.02, "magnetic_order": "none", "dimensions_of_bonding": 3, "is_polar": false, "nearest_neighbours_Å": {"Nb–O": 1.88, "Nb–P": 2.38, "Ba–O": 2.62}, "neighbours": {"Ba1": "1 O at 2.63 Å and 5 P at 3.18 to 3.37 Å [BaOP₅ octahedron, angles 67 to 114°]", "Ba2": "1 O at 2.62 Å and 5 P at 3.23 to 3.48 Å [BaOP₅ octahedron, angles 67 to 111°]", "Nb": "1 O at 1.88 Å and 3 P (1 at 2.38 and 2 at 2.39 Å) [NbOP₃, with angles of 103, 104, 110 and 123°]", "P1": "1 Nb at 2.38 Å and 5 Ba at 3.18 to 3.33 Å", "P2": "1 Nb at 2.39 Å and 5 Ba at 3.26 to 3.48 Å", "O": "1 Nb at 1.88 Å and 3 Ba (2 at 2.62 and 1 at 2.63 Å)"}, "shortest_distances_of_other_pairs_Å": {"Ba–Nb": 3.72}, "lowest_mixture_of_other_formulas": [{"formula": "Ba5P4", "space_group": "Cmce", "share_of_atoms": 0.597, "formation_energy_eV_per_atom": -1.291, "structure_is_from": "the Materials Project"}, {"formula": "NbP", "space_group": "I4_1md", "share_of_atoms": 0.202, "formation_energy_eV_per_atom": -1.126, "structure_is_from": "the Materials Project"}, {"formula": "Ba5Nb4O15", "space_group": "P-3m1", "share_of_atoms": 0.145, "formation_energy_eV_per_atom": -3.279, "structure_is_from": "the Materials Project"}, {"formula": "Ba3(PO4)2", "space_group": "R-3m", "share_of_atoms": 0.056, "formation_energy_eV_per_atom": -3.218, "structure_is_from": "the Materials Project"}], "energy_above_that_mixture_meV_per_atom": -31}, "structure": {"cell": {"a": 6.634, "b": 10.927, "c": 13.254}, "sites": [["Ba", "4c", 0.2242, 0.25, 0.1287], ["Ba", "8d", 0.2464, 0.5449, 0.3675], ["Nb", "4c", 0.1654, 0.25, 0.5458], ["P", "4c", 0.2262, 0.25, 0.3689], ["P", "8d", 0.2369, 0.5578, 0.1161], ["O", "4c", 0.3827, 0.25, 0.9465]], "relaxed_in": "r²SCAN+rVV10", "before_relaxation": {"source": "a guess, made by putting other elements into another crystal's structure, and relaxing or resizing it with learned potentials", "space_group": "Pnma", "cell": {"a": 6.653, "b": 10.98, "c": 13.347}, "sites": [["Ba", "4c", 0.23, 0.25, 0.1303], ["Ba", "8d", 0.2464, 0.5438, 0.3697], ["Nb", "4c", 0.1643, 0.25, 0.5463], ["P", "4c", 0.2308, 0.25, 0.3711], ["P", "8d", 0.2382, 0.5589, 0.1164], ["O", "4c", 0.3817, 0.25, 0.9475]]}}, "notes_on_the_results": {"notes": ["Through its 5 P and 1 O, Ba1 shares edges with 10 Ba and 1 Nb, and corners with 2 Ba (Ba–P–Ba 179°) and 4 Nb. Through its 5 P and 1 O, Ba2 shares edges with 8 Ba and 2 Nb, and corners with 6 Ba (Ba–O/P–Ba 118 to 175°) and 2 Nb. Through its 3 P and 1 O, Nb shares edges with 5 Ba, and corners with 8 Ba.", "The relaxed crystal is itself among the listed phases, one built by analogy with a form of Ba₃NbAs₃O.", "No moments survive from a start with parallel spins.", "The band gap is indirect, from Γ to a point near k = (0, 0.34, 0.17). At their nearest, the two edges' k-points lie 0.21 Å⁻¹ apart. The least direct gap lies at a point near k = (0, 0.22, 0). Here k is in the reciprocal axes of the conventional cell."]}, "run_times": {"relaxation_and_ground_state": ["The learned potential PET-MAD, first guess at the structure, which DFT may not use (32 atoms): 15 s on 4 vCPUs (AMD EPYC).", "r²SCAN+rVV10 single point, 2 runs (32 atoms): 17 s (54 k-points) and 19 s (12 k-points, spin-polarised) on 16 vCPUs (AMD EPYC).", "r²SCAN+rVV10 relaxation (32 atoms, 12 k-points, 6 steps): 19 s on 16 vCPUs (AMD EPYC).", "r²SCAN+rVV10 single point with band energies, 3 runs (32 atoms, 12 k-points): from 16 s (bands at 10 k-points) to 29 s (bands at 40 k-points) on 16 vCPUs (AMD EPYC), summing to 64 s.", "Together these used 33 vCPU-minutes."]}}